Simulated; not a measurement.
{"formula": "BiO(IO3)", "space_group": "Pca2_1", "property": "relaxed structure and ground state", "method": {"name": "MS2", "program": "VASP 6.6.1", "in_general": "The crystal is relaxed with density functional theory in VASP, a plane-wave PAW code, using MS2, a meta-GGA functional, with spin. DFT starts from a learned potential's guess (PET-MAD or PET-OMat) where that lies near the starting structure, and from the starting structure too where the guess goes far. A few collinear magnetic orders are tried wherever a moment survives, and the relaxation keeps the starting symmetry unless such an order lowers it. All this is at 0 K, for perfectly ordered crystals, without zero-point energy, spin–orbit coupling, a Hubbard U or long-range dispersion forces. VASP gives the energies, forces and stresses, and our own optimiser moves the atoms and the cell, with the stress corrected for the finite cutoff. In our tests, runs on one structure settled in states up to 0.17 eV per atom apart, and volumes were up to 8% too small.", "caveats": ["Spin–orbit coupling, which is left out, may narrow this gap. In our tests on 266 insulators with bismuth, pooled over methods from PBE and r²SCAN to hybrids and G₀W₀, it took 0.45 eV off the gap in the median, and up to 1.7."]}, "structure": {"cell": {"a": 5.628, "b": 11.086, "c": 5.71}, "sites": [["Bi", "4a", 0.0152, 0.1096, 0], ["I", "4a", 0.0029, 0.3662, 0.4772], ["O", "4a", 0.1208, 0.2188, 0.3837], ["O", "4a", 0.1562, 0.7046, 0.2225], ["O", "4a", 0.2411, 0.0005, 0.7377], ["O", "4a", 0.2451, 0.4305, 0.1374]], "relaxed_in": "MS2", "starting_structure": "a measured one from the Crystallography Open Database", "before_relaxation": {"space_group": "Pca2_1", "cell": {"a": 5.658, "b": 11.039, "c": 5.748}, "sites": [["Bi", "4a", 0.0209, 0.1104, 0], ["I", "4a", 0.0023, 0.3671, 0.4755], ["O", "4a", 0.1206, 0.2196, 0.3801], ["O", "4a", 0.152, 0.7021, 0.2179], ["O", "4a", 0.2336, 0.0032, 0.7279], ["O", "4a", 0.2474, 0.4328, 0.1276]]}}, "values": {"volume_Å3_per_atom": 14.85, "density_g_per_cm3": 7.45, "formation_energy_eV_per_atom": -0.793, "band_gap_eV": 2.56, "least_direct_gap_eV": 2.83, "magnetic_order": "none"}, "measured": ["Measured at an unlisted temperature: a = 5.658 Å, b = 11.039 Å and c = 5.748 Å (Nguyen et al., Journal of the American Chemical Society, 2011; COD 4106584). The relaxed volume is 0.8% smaller. In the measured cell, the relaxed fractional coordinates put every atom within 0.06 Å of its measured place."], "notes_on_the_results": {"notes": ["Relaxed BiO(IO₃): space group Pca2_1, 24 atoms in the primitive cell, 14.85 Å³ per atom, 7.45 g/cm³", "Neighbours: Bi has 7 O at 2.28 to 2.77 Å [1 more O at 3.15 Å]. I has 4 O (1 at 1.83, 2 at 1.84 and 1 at 2.48 Å) [IO₃ trigonal pyramid]. O1 has 1 I at 1.84 Å and 2 Bi at 2.47 and 2.57 Å. O2 has 1 I at 1.84 Å and 1 Bi at 2.77 Å (I–O–Bi 126°). O3 has 4 Bi at 2.28 to 2.47 Å. O4 has 2 I at 1.83 and 2.48 Å (135° apart). The shortest Bi–Bi distance is 3.72 Å.", "The strongest bonds, judged by their lengths, form layers, and the shortest contact between those is I–O at 2.80 Å.", "Formation energy: −0.793 eV per atom, from rhombohedral Bi (space group R-3m), solid I₂ (space group Cmce) and O₂ molecules.", "Magnetism: no moments survive from a start with parallel spins.", "Band gap (MS2): 2.56 eV, indirect, from a point near k = (0.42, 0.5, 0) to the zone-boundary point k = (0, 0.5, 0). The least direct gap is 2.83 eV, at a point near k = (0.06, 0.5, 0). Spin–orbit coupling, which is left out, may narrow this gap. In our tests on 266 insulators with bismuth, pooled over methods from PBE and r²SCAN to hybrids and G₀W₀, it took 0.45 eV off the gap in the median, and up to 1.7. Here k is in the reciprocal axes of the conventional cell."]}, "run_times": {"this_calculation": ["VASP, MS2 single point (24 atoms, 18 k-points, spin-polarised, light settings): 7.8 min on 4 vCPUs (Intel Xeon).", "The learned potential PET-OMat, finite-difference Hessian to precondition DFT's relaxation, 2 runs (24 atoms): 13 s each on 4 vCPUs (AMD EPYC).", "VASP, MS2 relaxation, 2 runs (24 atoms): 8.4 min (18 k-points, 5 steps) and 13 min (64 k-points, 3 steps) on 16 vCPUs (AMD EPYC).", "VASP, MS2 single point with band energies (24 atoms, 24 k-points, bands at 152 k-points): 28 min on 16 vCPUs (AMD EPYC).", "Together these used 14 vCPU-hours."]}}